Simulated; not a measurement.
{"formula": "Sc2WC2", "space_group": "C2/c", "property": "orbital make-up of the electronic states", "method": {"name": "r²SCAN, with Löwdin's projections of the states", "program": "our DFT code", "known_error": "In our tests on 61 crystals, our DFT code and VASP agreed within 0.05 eV on a centre and 1 point on a share nine times in ten, but another choice of orbitals often changes a share by 10 to 60% of itself, and typically moves a centre by 0.1 eV, or by 0.3 for an early metal's d and 0.7 for a metal's p."}, "notes": ["Our DFT code projects the states on free atoms' orbitals, made orthogonal by Löwdin's method, and our own script averages over energy, so counts and shares are approximate.", "A shell's centre is the mean energy of the middle 80% of its filled states, over all its element's atoms, and its marks are the means around their 10% and 90% points. Its count includes its share of the bonds, so a formally empty shell has one too.", "Energies are from the Fermi level, and states are counted down to −17 eV. A shell may have gaps between its marks, so its centre is a mean and needn't be a level. Weight in a distant band can pull a mark far out, and the centre too.", "Densities of states are of both spins, and are converged to about 5%, except beside narrow peaks and in dips. Those at the Fermi level are averaged over about 0.1 eV, so beside a steep edge they take in its tail.", "The rest of the states lies in shells that aren't named, such as most elements' outer s, or in no orbital, as between the atoms. Most metals' empty p shells aren't projected on, so their neighbours' counts and shares take in part of that weight.", "The d shell of Sc is wide enough to take in part of the neighbours' states, so its weight in the filled states and at the Fermi level can be too high.", "These states are calculated without spin–orbit coupling, which would split W 5d."], "structure": {"cell": {"a": 5.47, "b": 9.742, "c": 5.487, "beta": 106.88}, "sites": [["Sc", "4e", 0, 0.0844, 0.25], ["Sc", "4e", 0, 0.7614, 0.25], ["W", "4e", 0, 0.4503, 0.25], ["C", "8f", 0.2296, 0.418, 0.9992]], "relaxed_in": "r²SCAN", "starting_structure": "a calculated one from the Alexandria database"}, "values": {"filled_shells": {"Sc 3d": {"electrons_per_atom": 1.8, "centre_eV": -2.41, "lower_mark_eV": null, "upper_mark_eV": -0.3}, "W 5d": {"electrons_per_atom": 4.7, "centre_eV": null, "lower_mark_eV": null, "upper_mark_eV": -0.8}, "C 2p": {"electrons_per_atom": 3.4, "centre_eV": -3.77, "lower_mark_eV": -5.5, "upper_mark_eV": -2.1}}, "states_at_the_fermi_level_per_eV_per_atom": 0.39, "mean_states_per_eV_per_atom_in_ranges_from_the_fermi_level": {"−1.5 to 0 eV": 0.44, "−0.3 to 0 eV": 0.46, "0 to 0.3 eV": 0.44, "0 to 1.5 eV": 0.41}, "shares_at_the_fermi_level_percent": {"Sc 3d": 54, "W 5d": 27, "C 2p": 11, "the rest": 8}, "states_at_the_fermi_level_per_eV_per_atom_of_its_element": {"Sc 3d": 0.53, "W 5d": 0.54, "C 2p": 0.11}}, "ground_state": {"method": "r²SCAN", "program": "our DFT code", "energy_above_hull_meV_per_atom": 0, "magnetic_order": "none"}, "notes_on_the_results": {"notes": ["Part of W 5d lies far down, among the s bands, which pull its lower mark down to −8.7 eV, and can pull its centre too, which comes out at −3.69 eV, so neither is given as a value.", "Part of Sc 3d lies far down, among the s bands, which pull its lower mark down to −7.7 eV, so that isn't given as a value.", "Within 1.5 eV of the Fermi level the density of states, per eV and atom and averaged over about 0.1 eV, is highest (0.51) at +0.80 eV. Within 1.5 eV of the Fermi level it is lowest (0.26) at +1.25 eV."]}, "run_times": {"this_property": ["Our DFT code, r²SCAN single point with density of states (10 atoms, 448 k-points, 2,548-point k-mesh for the density of states): 39 s on 16 vCPUs (AMD EPYC)."]}}